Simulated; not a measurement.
{"formula": "SrThP2", "space_group": "R-3m", "property": "electric field gradients and quadrupole couplings", "method": {"name": "r²SCAN+rVV10", "program": "dft", "known_error": "In our tests on 74 crystals, 83 quadrupole couplings of various elements lay typically 10% from the measured ones, and within 25% four times in five, though small ones can be far off."}, "notes": ["The gradients are for atoms at rest. Vzz is the tensor's principal value of largest size. A coupling is the size of eQVzz/h, for the isotope's tabulated quadrupole moment Q (Stone, IAEA, INDC(NDS)-0833, 2021).", "Spin–orbit coupling is left out, which can move the gradients at and beside Th. In our tests it moved some heavy elements' by next to nothing, and Bi's in Bi₂Se₃ by over half.", "We haven't compared a gradient at Th with measurement, so the known error doesn't cover it."], "caution": "The crystal's structure or ground state is in some doubt; see the notes after the results.", "structure": {"cell": {"a": 4.255, "c": 21.02}, "sites": [["Sr", "3a", 0, 0, 0], ["Th", "3b", 0, 0, 0.5], ["P", "6c", 0, 0, 0.2418]], "relaxed_in": "r²SCAN+rVV10", "starting_structure": "a calculated one from the Alexandria database"}, "values": {"sites": {"Sr": {"Vzz_1e21_V_per_m2": -1.85, "asymmetry": 0.0, "Vzz_axis": "along c", "isotope": "87Sr", "quadrupole_coupling_size_MHz": 13.6, "highest_NQR_line_MHz": 2.27}, "Th": {"Vzz_1e21_V_per_m2": 8.6, "asymmetry": 0.0, "isotope": "229Th", "quadrupole_coupling_size_MHz": 647, "highest_NQR_line_MHz": 194}, "P": {"Vzz_1e21_V_per_m2": 0.58, "asymmetry": 0.0}}}, "ground_state": {"method": "r²SCAN+rVV10", "program": "dft", "energy_above_hull_meV_per_atom": 0, "magnetic_order": "none"}, "notes_on_the_results": {"notes": ["The remaining notes are on the crystal's structure and ground state.", "At its size, the gap in r²SCAN+rVV10 is typically 20 to 40% too narrow, by our tests, and can be under half the real one."]}, "run_times": {"this_property": ["r²SCAN+rVV10 single point with electric field gradients (4 atoms, 392 k-points): 8 s on 4 vCPUs (Intel Xeon)."]}}